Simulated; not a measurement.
{"formula": "C34H18O20Sr5", "space_group": "P-1", "property": "surface energy and band edges", "of": {"face": "(0 0 1)", "termination": "2 H, with half a plane of H at 0.57 Å, 2 C at 0.92 Å and 2 C at 1.52 Å beneath it as cut"}, "method": {"name": "r²SCAN+rVV10 on a slab, with HSE06 for the band edges that are marked so", "program": "dft", "known_error": "In our tests on ten faces, ionisation energies were on average 0.4 eV off in HSE06 and 0.8 in r²SCAN, and up to 1.1 and 1.7 too low (MgO), and seven faces' affinities 0.3 and 0.4 eV off on average, and up to 0.9 and 1.2; the surface energy is untested."}, "notes": ["Layers, chains or molecules can stay where the learned potential left them, with forces under the limit, so the outer atoms' moves are unsure.", "The cut isn't flat, but goes round some atoms.", "The cut breaks no bond between nearest neighbours.", "The slab is bare and stoichiometric. A learned potential (PET-OMat) chose its cut and starting positions, from which r²SCAN+rVV10 relaxed it, with its middle held. A reconstruction may have been missed.", "The remaining notes are on the crystal's structure and ground state.", "The gap in r²SCAN+rVV10 is typically 20 to 30% too narrow, by our tests."], "structure": {"cell": {"a": 6.954, "b": 10.148, "c": 12.322, "alpha": 91.33, "beta": 89.66, "gamma": 104.2}, "sites": [["Sr", "1a", 0, 0, 0], ["Sr", "2i", 0.1247, 0.3787, 0.1169], ["Sr", "2i", 0.4315, 0.7898, 0.0553], ["H", "2i", -0.0242, 0.1832, 0.6701], ["H", "2i", 0.0758, 0.3114, 0.4973], ["H", "2i", 0.1111, 0.8757, 0.6317], ["H", "2i", 0.1901, 0.1529, 0.3756], ["H", "2i", 0.2644, 0.8266, 0.4574], ["H", "2i", 0.3052, 0.5359, 0.5063], ["H", "2i", 0.3699, 0.6419, 0.3557], ["H", "2i", 0.4303, 0.641, 0.6842], ["H", "2i", 0.3846, 0.1855, 0.5471], ["C", "2i", 0.0724, 0.285, 0.6711], ["C", "2i", 0.0831, 0.2616, 0.8699], ["C", "2i", 0.1298, 0.3547, 0.5759], ["C", "2i", 0.1406, 0.344, 0.7714], ["C", "2i", 0.2594, 0.4827, 0.5807], ["C", "2i", 0.2649, 0.8706, 0.6285], ["C", "2i", 0.2681, 0.4745, 0.7765], ["C", "2i", 0.2797, 0.92, 0.8279], ["C", "2i", 0.2963, 0.5719, 0.2898], ["C", "2i", 0.31, 0.1015, 0.1758], ["C", "2i", 0.3273, 0.5507, 0.8817], ["C", "2i", 0.3288, 0.5417, 0.6803], ["C", "2i", 0.3508, 0.8426, 0.5315], ["C", "2i", 0.3418, 0.1439, 0.3763], ["C", "2i", 0.3757, 0.892, 0.7238], ["C", "2i", 0.4262, 0.1151, 0.2782], ["C", "2i", 0.4519, 0.1642, 0.4712], ["O", "2i", 0.0888, 0.8146, 0.1245], ["O", "2i", 0.1521, 0.1408, 0.1759], ["O", "2i", 0.1918, 0.5473, 0.9528], ["O", "2i", 0.1948, 0.457, 0.3138], ["O", "2i", 0.205, 0.8214, 0.8887], ["O", "2i", 0.2115, 0.2677, 0.9442], ["O", "2i", 0.2736, 0.0406, 0.848], ["O", "2i", 0.3235, 0.6153, 0.1938], ["O", "2i", 0.3738, 0.0515, 0.091], ["O", "2i", 0.5008, 0.6222, 0.8942]], "relaxed_in": "r²SCAN+rVV10", "starting_structure": "a measured one from the Crystallography Open Database", "slab": {"atoms": 154, "thickness_A": 24.6, "surface_cell": {"a": 6.95, "b": 10.15, "gamma": 104.2}}}, "values": {"surface_energy_J_per_m2": 0.11, "cleavage_energy_meV_per_A2": 13.9, "ionisation_energy_eV": 5.78, "electron_affinity_eV": 1.99, "ionisation_energy_hse06_eV": 6.25, "electron_affinity_hse06_eV": 1.58, "gap_at_face_eV": 3.79, "tensile_surface_stress_averaged_over_directions_N_per_m": 0.1, "outer_atoms_move_out_from_slab_middle_A": {"H": 0.01}}, "ground_state": {"method": "r²SCAN+rVV10", "program": "dft", "energy_above_hull_meV_per_atom": 165, "magnetic_order": "none"}, "run_times": {"this_property": ["The learned potential PET-OMat, first guess at the structure, which DFT may not use (77 atoms): 32 s on 4 vCPUs (Intel Xeon).", "The learned potential PET-OMat, screening and relaxations of candidate slabs, 2 runs: 3.2 min (at most 128 atoms, 1 face) and 27 min (at most 200 atoms, 11 faces) on 16 vCPUs.", "r²SCAN+rVV10 relaxation in a fixed cell, 2 runs (6 k-points, cell with vacuum): 65 s (77 atoms, 18 steps) and 2.9 min (154 atoms, 10 steps) on 16 vCPUs.", "r²SCAN+rVV10 single point, 4 runs: from 9 s (77 atoms, 12 k-points) to 36 s (154 atoms, 6 k-points, cell with vacuum) on 16 vCPUs, summing to 96 s.", "r²SCAN+rVV10 single point with band energies, 3 runs: from 11 s (77 atoms, 12 k-points, bands at 1 k-point) to 2.4 min (154 atoms, 6 k-points, bands at 17 k-points, cell with vacuum) on 16 vCPUs, summing to 2.8 min.", "HSE06 single point with band energies (77 atoms, 8 k-points, bands at 3 k-points): 39 s on 32 vCPUs (AMD EPYC).", "HSE06 single point (77 atoms, 4 k-points, cell with vacuum): 49 s on 16 vCPUs (AMD EPYC).", "Together these used 11 vCPU-hours."]}}